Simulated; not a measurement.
{"material": "amorphous Hf₅₁Mg₃₈Si₁₁ oxide", "family": "amorphous high-κ oxides", "design": {"base": "Hf", "second": "Mg", "second_percent": 38, "third": "Si", "third_percent": 11, "fourth": null, "fourth_percent": 0, "nitrogen": 0}, "nominal_atomic_percent": {"Hf": 19.47, "Mg": 14.5, "O": 61.83, "Si": 4.2}, "method": "One cell of this glass, which learned potentials quenched from the melt and DFT then relaxed. One cell's values scatter about the glass's. Springs kept the hot anions from pairing. So fast a quench leaves more disorder than a real glass has, and the composition may really crystallise or unmix. VASP then calculated the cells in r²SCAN+rVV10 at one k-point, without spin. A cell counts as relaxed if no force is over 0.15 eV/Å. A learned potential proposes how the ions follow a strain or a field, and directions in which it slides are pinned. That can leave one cell's modulus a fifth too high. The moduli are Voigt's averages, an upper bound. Neighbours are counted within 1.32 times the cation's usual distance to its three nearest anions, and their means are over the cations. The mean bond length averages each kind of bond's median. The formation energy is from the elements' crystals and molecules, whose runs had their own cutoff and k-meshes, with no correction. The electrons' responses are plain r²SCAN's. The spectrum is of independent electrons on a finer mesh, with the empty bands raised by HSE06's shift. Tauc's line is fitted where α is 30,000 to 200,000 per cm, and no gap is given where it ends well below the cells' lowest transitions. The index is at 633 nm, from ε∞ in a finite field, with that spectrum's dispersion.", "check_against_measurements": {"summary": "Against measurements on dense films and bulk glasses of oxides and oxynitrides, this method's mean error, and its root-mean-square error in a change, were: density 1% low and 5% (45 cases); Young's modulus 18% low and 21% (29 cases); index 1% high and 3% (34 cases); dielectric constant κ 3% low and 37% (76 cases); Tauc gap 13% low and 23% (31 cases, and 1 with no value). Over amorphous materials of all sorts, they were 1% high and 2% for 50 bond lengths, and 1% high and 13% for 53 coordination numbers. No formation energy or thermal conductivity was compared.", "properties": {"density": {"bar": "met", "least_change_taken_as_resolved": "12%"}, "Young's modulus": {"bar": "missed, with an error in a change of 21% (23% among films), against a bar of 11% and 64% for predicting no change", "least_change_taken_as_resolved": "26%"}, "refractive index": {"bar": "missed, with an error in a change of 4.1% among films, against a bar of 3.5% and 19% for predicting no change", "least_change_taken_as_resolved": "7%"}, "dielectric constant κ": {"bar": "missed, with an error in a change of 37% (45% among films), against a bar of 15% and 90% for predicting no change", "least_change_taken_as_resolved": "57%"}, "Tauc gap": {"bar": "missed, with an error in a change of 23%, against a bar of 9% and 39% for predicting no change", "least_change_taken_as_resolved": "26%"}, "mean bond length": {"bar": "missed, with an error in a change of 2.7% among films, against a bar of 2% and 22% for predicting no change", "least_change_taken_as_resolved": "4%"}, "mean coordination number": {"bar": "missed, with an error in a change of 13% (15% among films), against a bar of 10% and 69% for predicting no change", "least_change_taken_as_resolved": "17%"}}}, "atoms_in_the_cell": {"Hf": 20, "Mg": 15, "O": 63, "Si": 4}, "density_g_per_cm3": 6.861, "youngs_modulus_gpa": 130.042, "mean_coordination": 5.513, "mean_bond_length_angstrom": 2.044, "formation_energy_ev_per_atom": -3.375, "static_dielectric_constant": 14.022, "refractive_index": 1.913, "tauc_gap_ev": 5.645, "bulk_modulus_gpa": 101.04, "shear_modulus_gpa": 50.581, "electronic_dielectric_constant": 3.569, "hse06_gap_between_levels_at_gamma_ev": 5.596, "failures": [], "structure_from_the_learned_potential": {"cubic_cell_side_angstrom": 10.723, "positions_angstrom": {"Hf": [[3.133, 1.891, 10.425], [9.684, 5.338, 3.694], [3.368, 0.906, 6.82], [8.941, 7.027, 8.751], [2.431, 10.402, 2.134], [7.268, 4.865, 1.172], [3.293, 5.421, 9.176], [10.409, 4.431, 9.712], [0.181, 0.973, 4.66], [4.188, 6.955, 1.366], [8.035, 8.165, 5.596], [10.558, 9.894, 0.248], [7.274, 0.674, 6.849], [0.562, 2.507, 1.852], [2.581, 9.365, 9.432], [0.262, 8.398, 3.682], [9.7, 4.022, 6.629], [1.174, 6.592, 6.667], [0.257, 9.6, 7.05], [5.84, 5.986, 6.824]], "Mg": [[5.828, 5.49, 3.819], [5.974, 0.318, 3.811], [9.851, 1.294, 8.643], [8.624, 10.564, 2.779], [5.472, 2.895, 6.152], [5.5, 7.993, 9.633], [5.186, 10.475, 1.082], [4.376, 3.549, 1.858], [6.453, 8.113, 2.845], [3.385, 7.928, 4.588], [8.942, 7.361, 1.1], [6.736, 1.787, 0.552], [3.235, 4.443, 5.467], [1.074, 6.972, 0.587], [7.853, 2.725, 3.507]], "O": [[9.221, 0.054, 7.182], [2.388, 3.063, 1.163], [4.814, 1.983, 0.732], [6.88, 1.625, 5.137], [4.083, 9.979, 5.788], [7.108, 1.07, 2.344], [10.503, 6.922, 2.256], [6.268, 3.88, 2.655], [10.669, 3.077, 8.283], [1.387, 5.408, 10.102], [7.443, 6.582, 2.144], [8.515, 4.605, 8.362], [1.213, 8.273, 5.552], [2.712, 5.445, 7.247], [10.516, 5.843, 8.012], [4.469, 9.172, 8.377], [3.494, 2.605, 5.958], [9.433, 7.231, 4.485], [1.451, 0.334, 6.201], [7.508, 8.462, 9.539], [1.61, 8.915, 0.518], [7.086, 3.453, 10.281], [0.595, 10.268, 9.008], [4.747, 7.145, 3.285], [10.204, 2.364, 5.775], [7.946, 2.137, 8.137], [5.122, 6.262, 8.688], [4.32, 10.566, 2.832], [10.208, 2.982, 0.279], [8.833, 5.761, 10.543], [4.563, 7.561, 6.267], [0.102, 5.207, 5.535], [3.538, 3.51, 9.336], [1.122, 0.837, 0.705], [1.654, 1.207, 3.299], [3.382, 7.391, 10.219], [8.381, 9.318, 1.144], [8.978, 0.137, 10.021], [6.545, 9.429, 6.687], [1.65, 8.179, 8.004], [5.162, 4.716, 5.45], [3.452, 10.516, 0.274], [2.26, 6.105, 4.6], [2.855, 0.679, 8.715], [5.084, 5.318, 0.818], [3.43, 4.242, 3.416], [9.636, 8.104, 7.113], [10.109, 7.983, 10.253], [2.366, 6.175, 1.902], [5.5, 8.443, 0.965], [7.326, 9.45, 4.004], [10.02, 9.876, 4.865], [6.788, 6.816, 4.969], [0.754, 4.371, 3.061], [9.724, 1.654, 3.106], [6.151, 4.0, 7.664], [8.467, 4.281, 4.957], [7.523, 6.909, 7.329], [2.222, 8.73, 3.196], [5.393, 1.179, 7.305], [8.818, 4.2, 2.278], [6.473, 0.039, 10.393], [10.604, 9.852, 2.338]], "Si": [[4.924, 9.047, 6.819], [7.306, 3.545, 8.673], [2.179, 5.219, 3.193], [7.76, 9.827, 10.417]]}}, "structure_relaxed_by_dft": {"cubic_cell_side_angstrom": 10.695, "positions_angstrom": {"Hf": [[3.121, 1.886, 10.408], [9.627, 5.332, 3.679], [3.355, 0.916, 6.808], [8.923, 6.979, 8.723], [2.425, 10.379, 2.126], [7.252, 4.849, 1.17], [3.286, 5.416, 9.146], [10.388, 4.408, 9.691], [0.179, 0.958, 4.656], [4.177, 6.956, 1.375], [8.041, 8.166, 5.604], [10.524, 9.874, 0.245], [7.251, 0.679, 6.824], [0.549, 2.503, 1.863], [2.572, 9.348, 9.41], [0.278, 8.359, 3.661], [9.655, 4.017, 6.612], [1.151, 6.577, 6.629], [0.274, 9.562, 7.037], [5.826, 5.984, 6.797]], "Mg": [[5.825, 5.461, 3.813], [5.96, 0.325, 3.806], [9.833, 1.277, 8.585], [8.6, 10.538, 2.776], [5.454, 2.896, 6.127], [5.48, 7.98, 9.622], [5.188, 10.453, 1.099], [4.36, 3.537, 1.861], [6.443, 8.053, 2.922], [3.366, 7.918, 4.589], [8.92, 7.346, 1.09], [6.722, 1.782, 0.543], [3.214, 4.441, 5.453], [1.066, 6.96, 0.573], [7.825, 2.707, 3.494]], "O": [[9.177, 0.006, 7.156], [2.371, 3.066, 1.166], [4.806, 1.98, 0.73], [6.858, 1.634, 5.114], [4.062, 9.967, 5.772], [7.08, 1.047, 2.321], [10.48, 6.89, 2.241], [6.251, 3.858, 2.651], [10.643, 3.062, 8.255], [1.393, 5.391, 10.073], [7.465, 6.553, 2.176], [8.489, 4.615, 8.353], [1.237, 8.269, 5.53], [2.697, 5.437, 7.224], [10.503, 5.794, 7.991], [4.456, 9.16, 8.363], [3.476, 2.608, 5.934], [9.408, 7.223, 4.465], [1.442, 0.339, 6.204], [7.488, 8.422, 9.511], [1.603, 8.896, 0.518], [7.067, 3.448, 10.255], [0.595, 10.244, 8.985], [4.718, 7.109, 3.296], [10.162, 2.354, 5.758], [7.942, 2.149, 8.092], [5.125, 6.253, 8.666], [4.307, 10.542, 2.843], [10.171, 2.954, 0.276], [8.81, 5.736, 10.53], [4.545, 7.545, 6.251], [0.078, 5.193, 5.499], [3.529, 3.505, 9.308], [1.12, 0.834, 0.705], [1.643, 1.209, 3.294], [3.382, 7.384, 10.193], [8.386, 9.307, 1.123], [8.954, 0.138, 9.964], [6.526, 9.405, 6.673], [1.655, 8.152, 7.983], [5.137, 4.713, 5.431], [3.454, 10.483, 0.28], [2.221, 6.103, 4.576], [2.84, 0.687, 8.701], [5.092, 5.321, 0.826], [3.41, 4.23, 3.41], [9.668, 8.025, 7.08], [10.091, 7.953, 10.213], [2.357, 6.156, 1.878], [5.515, 8.428, 0.991], [7.318, 9.448, 4.01], [10.004, 9.83, 4.859], [6.776, 6.837, 4.93], [0.733, 4.356, 3.043], [9.685, 1.636, 3.106], [6.128, 3.998, 7.638], [8.402, 4.28, 4.968], [7.516, 6.903, 7.294], [2.232, 8.697, 3.168], [5.379, 1.183, 7.289], [8.791, 4.152, 2.278], [6.447, 0.039, 10.348], [10.582, 9.822, 2.336]], "Si": [[4.908, 9.033, 6.803], [7.283, 3.544, 8.647], [2.159, 5.206, 3.171], [7.736, 9.801, 10.371]]}}, "run_times": ["melt and quench on the learned potential PET-MAD-S 1.6 (with VASP's single points, to correct its pressure), 6 runs (97 to 102 atoms): 5,229 to 5,907 s each on 4 vCPUs (AMD EPYC).", "r²SCAN+rVV10 relaxation in VASP, 6 runs (97 to 102 atoms): 261 to 494 s each on 16 vCPUs (AMD EPYC, Intel Xeon).", "r²SCAN response to a field in VASP, 4 runs (97 to 102 atoms): 828 to 1,333 s each on 16 vCPUs (AMD EPYC, Intel Xeon).", "r²SCAN+rVV10 force constants in VASP, 4 runs (97 to 102 atoms): 527 to 704 s each on 16 vCPUs (AMD EPYC, Intel Xeon).", "r²SCAN+rVV10 elastic constants in VASP, 6 runs (97 to 102 atoms): 849 to 1,782 s each on 16 vCPUs (AMD EPYC).", "HSE06 levels in VASP, 4 runs (97 to 102 atoms): 130 to 245 s each on 16 vCPUs (AMD EPYC, Intel Xeon).", "r²SCAN optical spectrum in VASP, 4 runs (97 to 102 atoms): 472 to 770 s each on 16 vCPUs (AMD EPYC)."]}